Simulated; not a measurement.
{"step": "H in the O vacancy + H on a nearby anion → the vacancy + H₂, in a cell of charge +2", "site": "a vacancy of O", "place": "5.2 Å into the amorphous Al₂O₃ from interface 1, amorphous ZrO₂ under amorphous Al₂O₃", "stack": "amorphous ZrO₂ on amorphous Al₂O₃", "series": ["the reactions of one O vacancy (at O186, a vacancy of O) in a stack of amorphous ZrO₂ on amorphous Al₂O₃, by the reagent", "the step H in the O vacancy + H on a nearby anion → the vacancy + H₂, in a cell of charge +2, at the O vacancy of amorphous Al₂O₃ in a stack of amorphous ZrO₂ on amorphous Al₂O₃, by its depth at interface 1, amorphous ZrO₂ under amorphous Al₂O₃"], "model": "The clean cell has 250 atoms and is 11.0 × 11.0 Å in the plane. It repeats 12 Å of amorphous ZrO₂ and 11 Å of amorphous Al₂O₃, with no vacuum. The periodic stack has 12 Å of amorphous ZrO₂ and 11 Å of amorphous Al₂O₃, with two abrupt interfaces and no hydrogen. Both glasses were melted and quenched together, with walls to keep their cations from mixing, on the learned potential NEP89, and then annealed on the learned potential PET-MAD, while a restraint kept the layers from polarising along the normal. This one was chosen from 8 that r²SCAN relaxed, by their energies, gaps, built-in fields and odd coordinations. It was made with Hf, of which Zr then replaced all. r²SCAN aged it by keeping whichever of 294 local disturbances lowered it, and relaxed its atoms and its period at a fixed area. The glass rearranged a little on that replacement, with atoms moving by up to 1.3 Å. It is one model of many possible local structures.", "method": "Plane-wave PAW DFT in our DFT code, with waves that fade out about a cutoff of 510 eV and end at 561, the one k-point (¼, ¼, ¼) and 0.01 eV of Gaussian smearing. A model of springs sketched routes for this step, with its possible partners and the sides from which they meet. A learned potential followed those, and proposed 4 routes. The meta-GGA r²SCAN took a single point at each one's top, and relaxed the ends of the lowest 3, with all atoms free in a fixed lattice. It ran a climbing-image nudged elastic band of five inner images on 1 of them. The screened hybrid HSE06 then relaxed that route's ends and band again. The values in the double range-separated hybrid HISS are single points on HSE06's structures. A charge's periodic images are removed by this study's own solution of Komsa and Pasquarello's model for layered dielectrics. A band edge is the bulk's in the same functional, lined up by the potential in its layer. Every functional's start, top and end were solved with a search for lower electronic states. This is one step at one site of one model, and another mechanism can be lower. The energies have no vibrations, tunnelling or temperature.", "known_errors": "Against 10 measured activation energies of H₂'s reaction with dangling bonds and of the H's loss, with zero-point terms, HSE06 was 0.35 eV off on average (16% of their size). That missed our marks, but beat predicting no change between like cases. The others' mean misses were: HISS 0.36 eV (17%), r²SCAN 0.39 eV (18%). At the Si and Ge of a channel, its barriers counted from H₂ in the gas were on average 0.33 eV too low (21%), and its energies to free an H atom 0.48 eV too high (18%). Some of the measured barriers count from H₂ dissolved in the oxide, which could move that first error by 0.1 eV (6%) either way. Those are all in Si, SiGe, SiC or SiO₂, and no other material's, passivant's or step's energy was checked. In 162 cases drawn at random, a wider search from another seed found a top over 0.1 eV lower in r²SCAN for 11, by up to 1.05 eV (65% of its barrier). In 124 cases, VASP's r²SCAN barrier on the same structures differed by 0.01 eV on average (0.9%).", "notes": ["In HSE06 O224 has left its own site at the end, and lies 0.3 Å from the vacancy's. So the vacancy has moved, and the energies that use the end include that move.", "In r²SCAN the end reacted as it relaxed, so it was relaxed again with Al164–H251, Al157–H251 and Al149–H251 held apart, at about a learned potential's distance. It is no minimum, and energies that count from it depend on that distance.", "The two paths differ in whether O60–Al151, Al137–O224, Al157–H251, Al164–O174, O60–Al137, Al135–O174, Al161–O173 and Al164–O224 change, so some of the functionals' spread may come from that.", "HSE06's end relaxed to another structure than r²SCAN's, with an atom over 0.7 Å away, so their reaction energies and the barriers from there can't be compared."], "conventions": "The reaction energy is the end's less the start's. Each is this route's own local minimum, with the reactants or the products side by side, and their lowest form can lie well under it. Atoms keep their numbers in the clean stack, but for added ones and the site's own H, which follow those, and z runs across the layers. Each near atom is given in one periodic image, so a bond may cross the cell's edge. An IAO charge is an atom's charge in our DFT code's intrinsic atomic orbitals. This thin cell's gap is wider than the bulk's, so it can hold a carrier on atoms that it would leave in a thick layer.", "bonds_in_HSE06": {"broken": ["O60–Al151", "Al128–O241", "Al137–O224", "Al149–H251", "Al157–H251", "Al163–O224", "Al164–O174", "O185–H252"], "formed": ["Al135–O174", "Al157–O224", "Al161–O173", "Al164–O224", "H251–H252"]}, "barrier_eV": {"HSE06": 1.04, "HISS": 1.1, "r²SCAN": 0.83}, "reverse_barrier_eV": {"HSE06": 2.89, "HISS": 3.1, "r²SCAN": 0.1}, "reaction_energy_eV": {"HISS": -2.0, "r²SCAN": 0.73}, "agreement_of_the_functionals": "The hybrids' path and the others' join different structures, so their values can't be compared.", "paths": {"HSE06": {"distance_along_it_angstrom": [0.0, 1.57, 3.27, 4.94, 6.03, 7.6, 9.36], "uncorrected_energy_eV": [0.0, 0.5, 1.08, -0.82, -0.73, -1.6], "lengths_angstrom": {"O60–Al151": [2.08, 1.93, 2.21, 2.52, 2.66, 2.68, 2.66], "Al128–O241": [2.18, 2.58, 2.66, 2.72, 2.82, 2.85, 2.86], "Al135–O174": [2.82, 2.94, 2.72, 1.99, 1.91, 1.89, 1.88], "Al137–O224": [1.84, 1.86, 3.13, 3.3, 3.43, 3.62, 3.68], "Al149–H251": [1.93, 2.05, 2.7, 2.71, 3.23, 3.15, 2.96], "Al157–O224": [2.87, 2.05, 1.82, 1.96, 1.91, 1.84, 1.83], "Al157–H251": [1.66, 1.69, 1.74, 1.66, 1.75, 2.19, 2.21], "Al161–O173": [2.52, 2.57, 2.47, 2.16, 2.05, 2.05, 2.06], "Al163–O224": [1.83, 2.55, 3.37, 3.43, 3.43, 3.6, 3.65], "Al164–O174": [1.81, 1.81, 1.95, 3.15, 3.17, 3.13, 3.15], "Al164–O224": [4.58, 3.83, 2.7, 1.74, 1.78, 1.8, 1.8], "Al164–H251": [3.45, 3.65, 3.56, 3.19, 2.82, 3.47, 4.16], "O185–H252": [0.97, 0.98, 1.03, 0.98, 1.26, 2.39, 3.5], "H251–H252": [2.04, 1.56, 1.36, 1.91, 0.98, 0.74, 0.75]}}, "r²SCAN": {"distance_along_it_angstrom": [0.0, 0.54, 1.02, 1.48, 1.99, 2.45, 2.88], "uncorrected_energy_eV": [0.0, 0.06, 0.26, 0.47, 0.6, 0.87, 0.77], "lengths_angstrom": {"O60–Al137": [2.11, 2.19, 2.33, 2.45, 2.58, 2.6, 2.56], "Al128–O241": [2.15, 2.3, 2.44, 2.54, 2.62, 2.64, 2.66], "Al149–H251": [1.91, 1.95, 1.96, 1.99, 2.27, 2.53, 2.48], "Al157–O224": [2.87, 2.76, 2.44, 2.12, 2.0, 1.93, 1.88], "Al157–H251": [1.66, 1.66, 1.67, 1.69, 1.67, 1.77, 1.88], "Al163–O224": [1.83, 1.86, 1.99, 2.35, 2.69, 2.81, 2.89], "Al164–H251": [3.4, 3.49, 3.57, 3.61, 3.5, 3.35, 3.43], "O185–H252": [0.97, 0.97, 0.97, 0.98, 1.01, 1.33, 1.73], "H251–H252": [2.04, 1.84, 1.74, 1.66, 1.38, 0.92, 0.77]}}}, "hydrogen's_vibrations_in_r²SCAN": {"moving_atoms_with_all_others_held": ["H251", "H252"], "harmonic_modes_per_cm": {"start": [686, 739, 877, 1066, 1645, 3551], "top": [246, 721, 1047, 1209, 1519, 2070], "end": [396, 524, 663, 877, 1139, 3795]}, "note": "The top's unstable mode needs atoms that are held here, so it isn't among these, and the top's zero-point term keeps a mode too many.", "zero_point_energy_to_add_eV": {"barrier": {"H": -0.109, "D": -0.077}, "reverse_barrier": {"H": -0.036, "D": -0.026}, "reaction_energy": {"H": -0.072, "D": -0.051}}}, "rates": {"about": "Estimates as (kT/h) exp(−barrier/kT), with any zero-point term above, and with no entropy or tunnelling. They are for atoms that already lie as at that end, so the supply of a reactant isn't in them. A barrier under 0.15 eV has none, nor has a path with no top between its ends, or an end that is held or that lies over a dip. The isotope ratio is from the harmonic partition functions of the modes above. An error of 0.1 eV is a factor of 18 at 125 °C, and of 6 at 400 °C.", "forward at 125 °C": {"log10_per_second": {"HSE06": 1.1, "HISS": 0.4, "r²SCAN": 3.8}, "rate_over_that_with_D_for_every_moving_H": 2.3}, "forward at 400 °C": {"log10_per_second": {"HSE06": 6.2, "HISS": 5.7, "r²SCAN": 7.7}, "rate_over_that_with_D_for_every_moving_H": 1.6}, "reverse at 125 °C": {"log10_per_second": {"HSE06": -23.2, "HISS": -25.9}, "rate_over_that_with_D_for_every_moving_H": 1.5}, "reverse at 400 °C": {"log10_per_second": {"HSE06": -8.2, "HISS": -9.8}, "rate_over_that_with_D_for_every_moving_H": 1.4}}, "electrons_in_HSE06": {"gap of amorphous ZrO₂, eV": 5.06, "start": {"iao_charges": {"H251": -0.26, "H252": 0.41, "Al164": 1.38, "Al157": 1.25, "Al149": 1.31, "O185": -0.73}}, "top": {"iao_charges": {"H251": -0.3, "H252": 0.36, "Al164": 1.36, "Al157": 1.2, "Al149": 1.32, "O185": -0.76}, "localised orbitals over the valence edge of amorphous ZrO₂": [{"eV": 0.8, "spin": "both", "filling": 1.0, "largest_shares": {"H251": 0.37, "O224": 0.24, "O243": 0.14}}]}, "end": {"iao_charges": {"H251": 0.08, "H252": 0.0, "Al164": 1.36, "Al157": 1.36, "Al149": 1.35, "O185": -0.89}}}, "ends_in_HSE06": {"start": [{"atom": "H251", "bonds_angstrom": {"Al157": 1.657, "Al149": 1.933}, "bond_angles_degrees": [126.4]}, {"atom": "H252", "bonds_angstrom": {"O185": 0.966}}, {"atom": "Al164", "bonds_angstrom": {"O182": 1.675, "O80": 1.744, "O185": 1.775, "O174": 1.808}, "bond_angles_degrees": [84.8, 103.5, 106.4, 107.6, 127.2, 129.6]}, {"atom": "Al157", "bonds_angstrom": {"H251": 1.657, "O73": 1.752, "O243": 1.764, "O69": 1.833}, "bond_angles_degrees": [87.2, 109.4, 112.3, 113.3, 113.8, 117.0]}, {"atom": "Al149", "bonds_angstrom": {"O223": 1.767, "O188": 1.808, "O224": 1.83, "H251": 1.933, "O119": 2.063}}, {"atom": "O185", "bonds_angstrom": {"H252": 0.966, "Al164": 1.775, "Al139": 2.087, "Al146": 2.163}, "bond_angles_degrees": [81.6, 92.4, 107.1, 112.8, 123.7, 136.9]}], "end": [{"atom": "H251", "bonds_angstrom": {"H252": 0.749}}, {"atom": "H252", "bonds_angstrom": {"H251": 0.749}}, {"atom": "Al164", "bonds_angstrom": {"O185": 1.729, "O182": 1.73, "O80": 1.762, "O224": 1.799}, "bond_angles_degrees": [97.9, 105.4, 107.9, 108.7, 112.9, 124.1]}, {"atom": "Al157", "bonds_angstrom": {"O73": 1.798, "O243": 1.802, "O69": 1.83, "O224": 1.835}, "bond_angles_degrees": [84.5, 102.7, 107.6, 108.8, 114.1, 138.1]}, {"atom": "Al149", "bonds_angstrom": {"O223": 1.755, "O188": 1.798, "O119": 1.819, "O224": 1.833}, "bond_angles_degrees": [102.3, 103.9, 105.0, 110.3, 112.1, 122.6]}, {"atom": "O185", "bonds_angstrom": {"Al164": 1.729, "Al139": 1.826, "Al146": 1.852}, "bond_angles_degrees": [110.8, 112.2, 135.3]}]}, "near_atoms_in_HSE06_angstrom": {"start": {"H252": [-0.15, 0.43, 0.39], "O185": [0.46, 0.53, 1.14], "H251": [-0.68, -1.4, -0.35], "O218": [0.72, 1.24, -1.2], "Al157": [-2.28, -1.03, -0.54], "Al146": [2.16, 0.79, -0.16], "O224": [-1.55, -3.65, 0.36], "Al164": [0.15, -0.14, 2.75], "O69": [-2.91, 0.18, 0.68], "O119": [1.86, -2.1, -0.35], "Al149": [0.09, -3.17, -0.28], "Al172": [1.22, 0.52, -2.79], "Al169": [-0.08, 2.9, -1.09], "O76": [0.12, 3.08, 0.63], "Al139": [0.19, 2.32, 2.17], "O243": [-2.55, 0.2, -1.78], "O80": [-1.58, -0.37, 2.87], "O211": [3.16, -0.18, 1.0], "O174": [1.17, 1.23, 3.34], "Al166": [-2.68, 0.93, 2.3], "O100": [1.24, -1.29, -3.05], "O112": [-1.58, 2.28, 2.49], "O182": [0.77, -1.56, 3.4], "O81": [-0.23, 0.99, -3.79], "Al127": [-2.03, 1.2, -3.15], "O188": [-0.36, -3.63, -1.96], "Al130": [-3.97, 0.92, -0.62], "O73": [-3.38, -2.37, -0.82], "O223": [0.88, -4.32, 0.81], "Al123": [0.39, -2.87, -3.42], "Al136": [-2.23, -1.91, 3.49], "O201": [-1.19, -2.02, -4.17], "O116": [2.06, -3.62, -2.5], "Al135": [1.92, -1.15, 4.66], "O206": [-5.1, -0.31, -1.32], "Al151": [-1.57, 4.04, 3.2], "Al163": [-3.03, -4.22, -0.57], "Al137": [-2.13, -4.29, 1.98], "O241": [-3.63, -5.01, 0.96], "O173": [2.17, -2.86, 4.82], "Al128": [5.3, -4.78, 0.31], "O60": [-2.98, -5.48, 3.57], "Al161": [0.78, -2.44, 6.89]}, "top, those over 0.1 Å from the start": {"H252": [0.0, 0.0, 0.0], "O185": [0.55, 0.32, 0.8], "H251": [-0.49, -0.55, -1.15], "O218": [0.98, 1.55, -1.31], "Al157": [-2.01, -1.07, -0.49], "O224": [-0.94, -2.09, 0.56], "Al164": [0.15, -0.39, 2.35], "O119": [1.99, -2.16, -0.39], "Al149": [0.32, -2.96, -0.25], "O243": [-2.68, 0.14, -1.79], "O174": [1.17, 1.08, 3.13], "O100": [1.31, -1.32, -3.12], "O182": [0.76, -1.64, 3.31], "O188": [-0.38, -3.6, -1.83], "O73": [-3.27, -2.46, -0.81], "O223": [0.77, -4.3, 0.82], "Al135": [1.83, -1.12, 4.59], "Al163": [-3.2, -4.28, -0.66], "Al137": [-2.26, -4.33, 2.33], "O241": [-3.33, -4.83, 0.99], "Al128": [5.11, -4.71, 0.26]}, "end, those over 0.1 Å from the start": {"H252": [-0.56, -1.02, -1.72], "O185": [0.58, 0.48, 1.23], "H251": [-1.01, -1.28, -2.26], "Al157": [-2.25, -1.06, -0.45], "Al146": [1.96, 0.78, 0.03], "O224": [-0.78, -1.81, 0.34], "Al164": [-0.26, -0.92, 1.81], "O119": [1.95, -2.12, -0.39], "Al149": [0.39, -3.05, -0.34], "Al169": [-0.18, 2.77, -0.93], "O76": [0.09, 2.97, 0.78], "Al139": [0.32, 1.93, 2.3], "O243": [-2.62, 0.17, -1.71], "O80": [-1.68, -0.52, 2.77], "O174": [1.4, 1.08, 3.6], "O100": [1.28, -1.36, -3.14], "O112": [-1.5, 2.12, 2.61], "O182": [0.69, -1.61, 3.08], "O188": [-0.4, -3.68, -1.83], "O73": [-3.31, -2.48, -0.76], "O223": [0.69, -4.32, 0.84], "Al136": [-2.34, -1.92, 3.58], "Al135": [1.63, -0.66, 4.27], "Al151": [-1.31, 3.76, 3.29], "Al163": [-3.23, -4.33, -0.64], "Al137": [-2.18, -4.52, 2.4], "O241": [-3.2, -4.81, 1.01], "O173": [1.99, -2.6, 4.81], "Al128": [5.04, -4.79, 0.26], "O60": [-3.14, -5.35, 3.67], "Al161": [0.95, -2.38, 6.58]}}, "run_times": ["r²SCAN relaxation in our DFT code (250 atoms): 46 s on 16 vCPUs (AMD EPYC).", "r²SCAN single point with a search for lower states in our DFT code, 4 runs (250 to 251 atoms): 138 to 235 s each on 16 vCPUs (AMD EPYC, Intel Xeon).", "sketches of the reaction's routes from a model of springs: 5 s on 2 vCPUs (AMD EPYC).", "searches for saddles and their ends with a learned potential, and not DFT (251 atoms): 63 s on one shared H100.", "r²SCAN single point in our DFT code, 4 runs (251 atoms): 37 to 70 s each on 16 vCPUs (AMD EPYC, Intel Xeon).", "r²SCAN relaxation of a reaction's end in our DFT code, 7 runs (251 atoms): 110 to 696 s each on 16 vCPUs (AMD EPYC, Intel Xeon).", "r²SCAN elastic band in our DFT code (251 atoms): 974 s on 16 vCPUs (Intel Xeon).", "HSE06 relaxation in our DFT code (250 atoms): 357 s on 16 vCPUs (AMD EPYC).", "HSE06 single point with a search for lower states in our DFT code, 4 runs (250 to 251 atoms): 613 to 1,638 s each on 32 vCPUs (AMD EPYC, Intel Xeon).", "HSE06 relaxation of a reaction's end in our DFT code, 2 runs (251 atoms): 415 to 914 s each on 16 vCPUs (Intel Xeon).", "HSE06 elastic band in our DFT code (251 atoms): 3,249 s on 32 vCPUs (Intel Xeon).", "HISS single point with a search for lower states in our DFT code, 4 runs (250 to 251 atoms): 625 to 1,119 s each on 32 vCPUs (AMD EPYC).", "r²SCAN displacements of hydrogen in our DFT code, 3 runs (251 atoms): 263 to 1,384 s each on 16 vCPUs (AMD EPYC, Intel Xeon)."]}